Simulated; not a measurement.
{"formula": "FrRb4I5", "space_group": "R-3m", "property": "refractive index and optical absorption", "method": {"name": "r²SCAN with spin–orbit coupling, by independent particles, with the shift that would give HSE06's gap without the coupling, and without excitons, local fields or phonons", "program": "dft", "known_error": "In our tests it missed 15 measured gaps of compounds of Tl, Pb or Bi by 0.4 eV on average, mostly too low, and eight refractive indices were 4% too high."}, "notes": ["Each transition is smeared by 0.1 eV, which limits how well an onset is placed.", "The onsets rest on HSE06's gap, which is too narrow in such halides, and leave out excitons, which lower a real edge and so take back part of that error. In our tests on five, that gap lay from 1.5 eV under the measured edge of absorption to 0.3 above it.", "The remaining notes are on the crystal's structure and ground state.", "Nearly all the compounds of Fr from which the hull is built are copies of like elements' compounds, so a missing competing phase is likelier than usual.", "The gap of a halide in r²SCAN+rVV10 is typically 25 to 35% too narrow, by our tests.", "With spin–orbit coupling a gap in r²SCAN+rVV10 is usually too narrow, so it needn't be nearer the real one than the gap without."], "structure": {"cell": {"a": 5.22, "c": 64.474}, "sites": [["Fr", "3a", 0, 0, 0], ["Rb", "6c", 0, 0, 0.1989], ["Rb", "6c", 0, 0, 0.4033], ["I", "3b", 0, 0, 0.5], ["I", "6c", 0, 0, 0.1022], ["I", "6c", 0, 0, 0.2955]], "relaxed_in": "r²SCAN+rVV10", "starting_structure": "a guess, made by putting other elements into another crystal's structure, with its cell estimated from like compounds, by learned potentials and a fit to DFT's volumes"}, "values": {"refractive_index_at_long_wavelengths": 1.71, "electronic_permittivity": 2.91, "refractive_index_at_589_nm": 1.75, "refractive_index_at_589_nm_by_polarisation": {"across c": 1.74, "along c": 1.75}, "birefringence_at_long_wavelengths": 0.003, "birefringence_at_589_nm": 0.004, "abbe_number": 26, "onset_of_direct_absorption_at_1_per_μm_eV": 4.5, "onset_above_band_gap_eV": 0.03, "onset_of_direct_absorption_at_10_per_μm_eV": 5.31, "direct_absorption_at_589_nm_per_μm": 0, "efficiency_of_an_ideal_solar_cell_0.5_μm_thick_by_direct_absorption_percent": 0.0}, "ground_state": {"method": "r²SCAN+rVV10", "program": "dft", "energy_above_hull_meV_per_atom": 13, "magnetic_order": "none"}, "notes_on_the_results": {"notes": ["Every transition is moved up by 0.40 eV, which without the coupling would make the least direct gap 4.78 eV, as in HSE06. The coupling narrows r²SCAN's least direct gap by 0.31 eV, to 4.07 eV, which the shift makes 4.47 eV. It narrows r²SCAN's band gap by 0.31 eV, and the same change turns the 4.78 eV in HSE06 into 4.47 eV.", "The polarisations' onsets lie close together: their spread, from where one reaches 1 per μm to where all do, is 0.02 eV.", "Up to 11 eV, the mean ε₂, smoothed by 0.1 eV, has peaks of 4.3 at 6.8 eV and 4.2 at 8.4 eV.", "Without the coupling, by the same functional and shift, absorption would reach 1 per μm at 4.79 eV, which is 0.01 eV above its band gap of 4.78 eV; the index at 589 nm would be 1.74; the Abbe number would be 27.1; a film's efficiency would be 0.0%."]}, "run_times": {"this_property": ["r²SCAN single point, 2 runs (10 atoms): 11 s (25 k-points) and 20 s (100 k-points) on 4 vCPUs (Intel Xeon).", "r²SCAN single point with band energies, 2 runs (10 atoms, 25 k-points): 17 s (bands at 3 k-points) and 26 s (bands at 20 k-points) on 4 vCPUs (Intel Xeon).", "HSE06 single point with band energies (10 atoms, 16 k-points, bands at 2 k-points): 26 s on 32 vCPUs (Intel Xeon).", "r²SCAN+SOC single point with band energies (10 atoms, 25 k-points, with a search for the band edges over many further k-points): 4.6 min on 16 vCPUs (Intel Xeon).", "r²SCAN+SOC single point with independent-particle optics (10 atoms, 49 k-points, 1,323-point k-mesh for the optics, 164 empty bands): 74 min on 16 vCPUs (Intel Xeon).", "r²SCAN single point with independent-particle optics (10 atoms, 49 k-points, 1,323-point k-mesh for the optics, 82 empty bands): 87 s on 16 vCPUs (AMD EPYC).", "r²SCAN single point with independent-particle optics (10 atoms, 49 k-points, 82 empty bands, k·p interpolation between the k-points): 6.5 min on 4 vCPUs (Intel Xeon).", "Together these used 22 vCPU-hours."]}}